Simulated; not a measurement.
{"material": "Ca on InGaP₂(110)", "family": "semiconductors under one contact", "design": {"semiconductor": "InGaP2", "face": "(110)", "contact": "Ca"}, "name": "Ca on InGaP₂(110)", "semiconductor": "InGaP2", "semiconductor_face": "(110)", "contact": "Ca", "contact_structure": "fcc", "contact_space_group": "Fm-3m", "spin": "none, so any magnetic order is left out", "terminating_element": null, "segregated_element": null, "method": "Periodic cells of alternating semiconductor and contact, each with two interfaces and its own orientation of the contact, which takes the strain. The learned potential PET-MAD chose each cell's endings and arrangement. Our DFT code then relaxed all but the semiconductor's middle in r²SCAN (PAW, 480 eV). A barrier joins r²SCAN's Fermi level to the bulk's HSE06 band edges through the electrostatic potential in that middle, with spin–orbit coupling in the valence edge. It and the interface energy are means of the cell's two interfaces. The interface energy is against the bulk semiconductor and the strained contact, whose strain energy is the learned potential's, at the chemical potentials given, which are in the middle of any range that is left free, and against the pure element for any added atoms. That with no reservoir has each cell at the potentials that favour it least, of those that the two crystals allow with the difference between the two mixed elements held as given. A relaxation has settled once its forces are under 0.12 eV/Å and the next step promises under 0.03 eV, or once they are under 0.35 eV/Å and two steps have gained under 0.03 eV.", "check_against_measurements": {"summary": "The calculated electron barriers were compared with 84 published values, for cleanly laid metals and a few silicides on 16 semiconductors, and their difference between two semiconductors under one contact was 0.42 eV off (root mean square), or 0.38 eV without two partly finished cases. Diamond, SiC, GaN and ZnO were then set aside, as their barriers had been 0.6 to 1.2 eV off in separate checks of changing the contact, and on the other eleven it was 0.30 eV off, against 0.58 eV for predicting none, with barriers that were 0.16 eV too low on average, and nearly 0.4 eV on ZnS, ZnTe and CdTe. The difference between two contacts on one III–V crystal was worse than predicting none, and so was that between two nitrides or other such compounds on Si or Ge. On Ge, counting a later comparison, six of the seven contacts that were calculated under 0.35 eV measure 0.49 to 0.60. The ordered alloys, InAs, GaSb, AlSb, AlP, BP, BAs, BeTe, CdSe, the polar faces of CdS, compound contacts on any of these but Si and Ge, hole barriers, interface energies and the effect of changing the face are unchecked.", "properties": {"electron barrier": {"bar": "missed, with an error in a change of 0.42 eV, against a bar of 0.40 and 1.50 for predicting no change, once two partly finished cases are counted", "least_change_taken_as_resolved": "0.45 eV"}}, "failed": {"a barrier's change between two contacts on one III–V crystal": "an error in a change of 0.22 eV, against a bar of 0.40 and 0.17 for predicting no change", "a barrier's change between two nitrides or other such compounds on Si or Ge": "an error in a change of 0.36 eV, against a bar of 0.40 and 0.26 for predicting no change"}}, "notes": ["every interface is clean and at 0 K; the search lets the outer 3 to 4 Å of each crystal mix, which for a reactive metal can take up most or all of the contact, as that may be only 11 Å thick", "the search is short and can miss the lowest arrangement, and the barriers have no image lowering or band bending", "the k-mesh is shifted to leave out the zone's centre, so states at a band's very edge aren't sampled; a negative barrier means that the Fermi level lies in the band, and its size is rough", "VASP supplied the band edges' small steps from the k-mesh to the true extrema, and the spin–orbit shift", "the two mixed elements' chemical potentials differ as the energies of formation of InP and GaP do, or as nearly as the contact allows", "InGaP₂ is an ordered crystal, which stands for the alloy with equal parts"], "caution": "Some of these results are doubtful; see the notes after them.", "electron_barrier_eV": 0.79, "hole_barrier_eV": 0.95, "hse06_band_gap_eV": 1.73, "interface_energy_J_per_m2": -2.95, "interface_energy_with_no_reservoir_J_per_m2": -2.81, "values_are": "means over the cells", "cells_without_a_result": 0, "barrier_standard_error_eV": 0.16, "barrier_standard_error_is": "from the difference between a cell's two interfaces", "chemical_potentials_against_the_elements_eV": {"In": -0.35, "Ga": -0.64, "P": -0.35, "Ca": 0.0}, "cells": [{"contact_face": "(100)", "contact_strains_percent": [1.7, -3.2], "area_angstrom2": 91.5, "formula": "Ca29Ga25In27P57", "electron_barrier_eV": 0.81, "hole_barrier_eV": 0.92, "interface_energy_J_per_m2": -3.06, "rough_electron_barriers_at_the_semiconductors_upper_and_lower_faces_from_the_field_in_its_middle_eV": [0.99, 0.63], "depth_of_the_deepest_atom_whose_bonding_differs_from_the_bulks_angstrom": 3.9, "k_mesh": [4, 2, 1], "largest_force_eV_per_angstrom": 0.07, "relaxation_settled": true, "thickest_mixed_layer_angstrom": 6.0, "contact_atoms": 29, "contact_atoms_over_3.6_angstrom_from_the_semiconductors": 0, "structure_from_the_learned_potential": {"lattice_angstrom": [[8.004, 0.0, 0.0], [0.0, 11.427, 0.0], [3.151, 1.578, 37.89]], "species": ["In", "In", "In", "Ca", "P", "Ca", "Ca", "P", "Ca", "Ga", "Ca", "Ca", "P", "Ca", "P", "P", "Ca", "P", "Ca", "Ca", "Ca", "P", "P", "Ga", "P", "Ga", "Ga", "In", "In", "P", "P", "In", "P", "In", "P", "Ga", "P", "Ga", "P", "Ga", "P", "Ga", "P", "P", "In", "P", "In", "P", "In", "P", "In", "Ga", "P", "Ga", "P", "Ga", "P", "Ga", "P", "P", "In", "P", "In", "P", "In", "P", "In", "Ga", "P", "Ga", "P", "Ga", "P", "Ga", "P", "P", "In", "P", "In", "P", "In", "P", "In", "Ga", "P", "Ga", "P", "Ga", "P", "Ga", "P", "P", "P", "P", "P", "In", "In", "In", "In", "Ga", "Ga", "Ga", "P", "P", "Ga", "P", "In", "P", "In", "P", "In", "In", "Ca", "Ca", "Ca", "Ca", "Ca", "P", "P", "P", "Ca", "Ca", "Ca", "Ca", "P", "Ca", "Ca", "Ca", "P", "Ga", "P", "P", "Ca", "Ca", "Ca", "Ca", "Ca", "Ca"], "cartesian_positions_angstrom": [[6.546, 0.465, -16.483], [-0.226, 6.682, -15.782], [3.94, 3.039, -15.931], [5.248, 8.694, -15.024], [2.677, 8.624, -16.486], [6.533, 4.169, -14.025], [0.622, 2.913, -16.75], [7.847, 1.544, -14.342], [0.802, 10.196, -14.144], [2.196, 1.672, -14.184], [5.222, 0.763, -13.269], [2.272, 5.437, -13.977], [6.428, 9.767, -12.724], [7.228, 7.146, -12.391], [4.509, 5.332, -12.301], [0.539, 4.557, -11.924], [6.265, 4.174, -10.522], [2.527, 11.55, -12.092], [2.906, 3.099, -11.319], [4.3, 9.27, -10.972], [7.886, 11.406, -10.77], [5.457, 1.546, -10.314], [2.099, 7.474, -10.184], [4.023, 6.105, -10.043], [6.167, 7.139, -9.84], [0.494, 5.836, -9.87], [3.332, 0.648, -9.663], [5.928, 2.759, -7.987], [2.101, 2.656, -8.136], [3.99, 4.469, -8.122], [0.108, 4.336, -8.004], [1.946, 8.671, -7.935], [3.945, 10.245, -8.092], [6.119, 8.722, -7.891], [0.033, 10.311, -8.062], [8.004, 0.0, -6.003], [6.003, 7.021, -6.003], [8.004, 5.714, -6.003], [6.003, 1.308, -6.003], [4.002, 0.0, -6.003], [2.001, 7.021, -6.003], [4.002, 5.714, -6.003], [2.001, 1.308, -6.003], [8.004, 10.119, -4.002], [6.003, 8.57, -4.002], [8.004, 4.406, -4.002], [6.003, 2.857, -4.002], [4.002, 10.119, -4.002], [2.001, 8.57, -4.002], [4.002, 4.406, -4.002], [2.001, 2.857, -4.002], [8.004, 0.0, -2.001], [6.003, 7.021, -2.001], [8.004, 5.714, -2.001], [6.003, 1.308, -2.001], [4.002, 0.0, -2.001], [2.001, 7.021, -2.001], [4.002, 5.714, -2.001], [2.001, 1.308, -2.001], [8.004, 10.119, 0.0], [6.003, 8.57, 0.0], [8.004, 4.406, 0.0], [6.003, 2.857, 0.0], [4.002, 10.119, 0.0], [2.001, 8.57, 0.0], [4.002, 4.406, 0.0], [2.001, 2.857, 0.0], [8.004, 0.0, 2.001], [6.003, 7.021, 2.001], [8.004, 5.714, 2.001], [6.003, 1.308, 2.001], [4.002, 0.0, 2.001], [2.001, 7.021, 2.001], [4.002, 5.714, 2.001], [2.001, 1.308, 2.001], [8.004, 10.119, 4.002], [6.003, 8.57, 4.002], [8.004, 4.406, 4.002], [6.003, 2.857, 4.002], [4.002, 10.119, 4.002], [2.001, 8.57, 4.002], [4.002, 4.406, 4.002], [2.001, 2.857, 4.002], [8.004, 0.0, 6.003], [6.003, 7.021, 6.003], [8.004, 5.714, 6.003], [6.003, 1.308, 6.003], [4.002, 0.0, 6.003], [2.001, 7.021, 6.003], [4.002, 5.714, 6.003], [2.001, 1.308, 6.003], [7.96, 10.008, 7.866], [4.002, 4.399, 7.971], [0.038, 4.38, 7.945], [3.967, 10.14, 8.074], [5.905, 8.505, 7.992], [2.025, 2.76, 8.116], [6.026, 2.839, 8.066], [1.994, 8.508, 8.075], [3.951, 5.665, 9.968], [7.404, 10.846, 9.921], [7.875, 5.539, 9.983], [5.988, 7.0, 10.049], [1.906, 7.008, 10.162], [4.639, 11.05, 10.217], [6.268, 1.48, 10.295], [2.102, 2.471, 10.885], [3.871, 4.176, 11.849], [6.335, 9.082, 11.734], [2.896, 11.343, 11.746], [7.452, 3.51, 11.889], [1.391, 8.955, 11.994], [0.199, 0.47, 12.563], [1.616, 5.675, 12.702], [4.628, 1.856, 13.111], [5.628, 6.228, 12.91], [4.201, 9.904, 13.866], [3.364, 7.282, 14.278], [6.447, 0.113, 14.672], [2.635, 2.124, 15.529], [0.979, 8.024, 15.608], [7.679, 2.892, 15.242], [0.905, 0.127, 16.281], [3.691, 4.722, 15.542], [7.264, 7.498, 17.944], [4.814, 0.726, 16.849], [4.718, 7.719, 16.728], [7.724, 10.161, 19.111], [2.7, 9.735, 17.521], [7.084, 5.7, 15.681], [7.301, 1.636, 18.134], [3.735, 5.407, 18.393], [1.812, 7.283, 19.2], [1.889, 3.078, 18.27], [3.295, 10.749, 20.13], [5.528, 7.499, 20.221], [6.42, 4.539, 18.389], [6.574, 13.018, 20.88]]}, "structure_relaxed_in_r2scan": {"lattice_angstrom": [[8.004, 0.0, 0.0], [0.0, 11.427, 0.0], [3.24, 1.544, 37.873]], "species": ["In", "In", "In", "Ca", "P", "Ca", "Ca", "P", "Ca", "Ga", "Ca", "Ca", "P", "Ca", "P", "P", "Ca", "P", "Ca", "Ca", "Ca", "P", "P", "Ga", "P", "Ga", "Ga", "In", "In", "P", "P", "In", "P", "In", "P", "Ga", "P", "Ga", "P", "Ga", "P", "Ga", "P", "P", "In", "P", "In", "P", "In", "P", "In", "Ga", "P", "Ga", "P", "Ga", "P", "Ga", "P", "P", "In", "P", "In", "P", "In", "P", "In", "Ga", "P", "Ga", "P", "Ga", "P", "Ga", "P", "P", "In", "P", "In", "P", "In", "P", "In", "Ga", "P", "Ga", "P", "Ga", "P", "Ga", "P", "P", "P", "P", "P", "In", "In", "In", "In", "Ga", "Ga", "Ga", "P", "P", "Ga", "P", "In", "P", "In", "P", "In", "In", "Ca", "Ca", "Ca", "Ca", "Ca", "P", "P", "P", "Ca", "Ca", "Ca", "Ca", "P", "Ca", "Ca", "Ca", "P", "Ga", "P", "P", "Ca", "Ca", "Ca", "Ca", "Ca", "Ca"], "cartesian_positions_angstrom": [[6.581, 0.408, -16.409], [-0.412, 6.491, -15.796], [3.978, 3.116, -16.024], [5.24, 8.634, -15.02], [2.722, 8.659, -16.469], [6.457, 4.085, -13.959], [0.52, 3.006, -16.716], [7.872, 1.583, -14.307], [0.864, 10.228, -14.155], [2.303, 1.498, -14.379], [5.224, 0.676, -13.29], [2.242, 5.458, -13.972], [6.484, 9.725, -12.721], [7.176, 7.095, -12.415], [4.467, 5.367, -12.304], [0.534, 4.546, -11.89], [6.225, 4.215, -10.507], [2.605, 11.464, -12.024], [2.921, 3.033, -11.473], [4.356, 9.212, -10.95], [7.908, 11.398, -10.798], [5.478, 1.565, -10.339], [2.106, 7.463, -10.148], [4.023, 6.074, -10.006], [6.179, 7.126, -9.836], [0.503, 5.82, -9.851], [3.378, 0.623, -9.7], [5.935, 2.737, -8.002], [2.104, 2.634, -8.17], [3.987, 4.452, -8.098], [0.102, 4.307, -8.013], [1.945, 8.693, -7.927], [3.965, 10.24, -8.079], [6.126, 8.716, -7.896], [0.026, 10.322, -8.063], [8.004, 0.0, -6.003], [6.003, 7.021, -6.003], [8.004, 5.714, -6.003], [6.003, 1.308, -6.003], [4.002, 0.0, -6.003], [2.001, 7.021, -6.003], [4.002, 5.714, -6.003], [2.001, 1.308, -6.003], [8.004, 10.119, -4.002], [6.003, 8.57, -4.002], [8.004, 4.406, -4.002], [6.003, 2.857, -4.002], [4.002, 10.119, -4.002], [2.001, 8.57, -4.002], [4.002, 4.406, -4.002], [2.001, 2.857, -4.002], [8.004, 0.0, -2.001], [6.003, 7.021, -2.001], [8.004, 5.714, -2.001], [6.003, 1.308, -2.001], [4.002, 0.0, -2.001], [2.001, 7.021, -2.001], [4.002, 5.714, -2.001], [2.001, 1.308, -2.001], [8.004, 10.119, 0.0], [6.003, 8.57, 0.0], [8.004, 4.406, 0.0], [6.003, 2.857, 0.0], [4.002, 10.119, 0.0], [2.001, 8.57, 0.0], [4.002, 4.406, 0.0], [2.001, 2.857, 0.0], [8.004, 0.0, 2.001], [6.003, 7.021, 2.001], [8.004, 5.714, 2.001], [6.003, 1.308, 2.001], [4.002, 0.0, 2.001], [2.001, 7.021, 2.001], [4.002, 5.714, 2.001], [2.001, 1.308, 2.001], [8.004, 10.119, 4.002], [6.003, 8.57, 4.002], [8.004, 4.406, 4.002], [6.003, 2.857, 4.002], [4.002, 10.119, 4.002], [2.001, 8.57, 4.002], [4.002, 4.406, 4.002], [2.001, 2.857, 4.002], [8.004, 0.0, 6.003], [6.003, 7.021, 6.003], [8.004, 5.714, 6.003], [6.003, 1.308, 6.003], [4.002, 0.0, 6.003], [2.001, 7.021, 6.003], [4.002, 5.714, 6.003], [2.001, 1.308, 6.003], [7.949, 10.007, 7.856], [4.004, 4.399, 7.959], [0.055, 4.378, 7.93], [3.968, 10.164, 8.049], [5.885, 8.511, 7.98], [2.043, 2.752, 8.117], [6.043, 2.847, 8.08], [1.996, 8.53, 8.069], [3.934, 5.66, 9.974], [7.425, 10.871, 9.908], [7.901, 5.54, 9.989], [5.974, 6.986, 10.025], [1.893, 7.055, 10.167], [4.62, 11.03, 10.223], [6.249, 1.491, 10.309], [2.073, 2.434, 10.879], [3.855, 4.16, 11.824], [6.294, 9.083, 11.647], [2.89, 11.381, 11.773], [7.485, 3.501, 11.905], [1.376, 8.947, 12.077], [0.145, 0.427, 12.559], [1.681, 5.676, 12.708], [4.619, 1.867, 13.121], [5.651, 6.163, 12.861], [4.243, 9.892, 13.844], [3.439, 7.239, 14.33], [6.437, 0.191, 14.711], [2.626, 2.161, 15.546], [1.033, 8.049, 15.57], [7.727, 2.932, 15.215], [0.898, 0.147, 16.264], [3.724, 4.724, 15.605], [7.236, 7.493, 17.88], [4.784, 0.752, 16.863], [4.653, 7.76, 16.811], [7.763, 10.154, 19.086], [2.634, 9.756, 17.565], [7.127, 5.74, 15.722], [7.288, 1.641, 18.133], [3.744, 5.382, 18.432], [1.76, 7.197, 19.168], [1.886, 3.054, 18.276], [3.403, 10.592, 20.17], [5.617, 7.463, 20.261], [6.43, 4.49, 18.379], [6.62, 12.98, 20.894]]}}, {"contact_face": "(100)", "contact_strains_percent": [2.6, -4.2], "area_angstrom2": 91.5, "formula": "Ca31Ga26In26P56", "electron_barrier_eV": 0.76, "hole_barrier_eV": 0.98, "interface_energy_J_per_m2": -2.85, "rough_electron_barriers_at_the_semiconductors_upper_and_lower_faces_from_the_field_in_its_middle_eV": [1.03, 0.48], "depth_of_the_deepest_atom_whose_bonding_differs_from_the_bulks_angstrom": 3.9, "k_mesh": [6, 2, 1], "largest_force_eV_per_angstrom": 0.029, "relaxation_settled": true, "thickest_mixed_layer_angstrom": 8.7, "contact_atoms": 31, "contact_atoms_over_3.6_angstrom_from_the_semiconductors": 0, "structure_from_the_learned_potential": {"lattice_angstrom": [[0.0, 5.714, 0.0], [-16.008, 0.0, 0.0], [0.591, -0.674, 38.276]], "species": ["P", "P", "Ga", "Ga", "P", "Ca", "Ca", "Ca", "Ca", "Ca", "Ca", "P", "P", "Ca", "In", "P", "Ca", "In", "Ca", "Ca", "Ca", "P", "P", "In", "In", "Ca", "P", "P", "P", "Ga", "P", "Ga", "Ga", "Ga", "P", "In", "In", "In", "In", "P", "P", "P", "Ga", "P", "Ga", "P", "Ga", "P", "Ga", "P", "P", "In", "P", "In", "P", "In", "P", "In", "Ga", "P", "Ga", "P", "Ga", "P", "Ga", "P", "P", "In", "P", "In", "P", "In", "P", "In", "Ga", "P", "Ga", "P", "Ga", "P", "Ga", "P", "P", "In", "P", "In", "P", "In", "P", "In", "Ga", "P", "Ga", "P", "Ga", "P", "Ga", "P", "P", "P", "P", "In", "P", "In", "In", "In", "Ga", "Ga", "P", "Ca", "Ga", "Ga", "Ca", "Ca", "P", "Ca", "P", "P", "Ca", "Ca", "P", "Ca", "P", "P", "Ca", "Ca", "Ca", "Ca", "P", "Ca", "Ca", "In", "In", "Ca", "Ca", "Ca", "Ca", "Ca", "Ca"], "cartesian_positions_angstrom": [[-0.564, 1.354, -19.43], [-8.792, 3.956, -19.066], [-3.25, 4.402, -18.397], [-13.735, 5.064, -17.836], [-4.984, 3.022, -17.265], [-14.875, 2.374, -17.53], [-0.964, 5.828, -16.697], [-7.802, 3.343, -16.493], [-11.925, 1.61, -16.652], [-4.994, 0.242, -16.386], [-3.077, 3.251, -15.03], [-9.995, 1.974, -14.73], [-14.414, 1.47, -14.915], [-14.002, 4.381, -14.759], [-7.571, 0.81, -14.5], [-2.751, 0.41, -14.568], [-10.185, 4.79, -14.118], [-6.068, 3.33, -13.722], [-0.545, 1.009, -12.865], [-12.353, 1.745, -12.704], [-4.876, 0.4, -12.648], [-7.754, 4.919, -12.364], [-12.359, 4.603, -12.166], [-15.11, 3.771, -11.823], [-3.915, 3.301, -11.439], [-9.888, 4.063, -10.775], [-10.077, 1.334, -10.231], [-2.055, 1.368, -10.275], [-14.156, 1.579, -10.164], [-7.745, 0.311, -10.195], [-5.698, 1.486, -10.09], [-12.252, 5.842, -10.001], [-15.936, 5.668, -9.979], [-3.887, 5.569, -9.819], [-8.012, 4.473, -8.171], [-1.953, 2.771, -8.081], [-9.999, 2.746, -8.015], [-14.033, 2.896, -7.992], [-5.999, 2.895, -7.989], [-12.001, 4.431, -8.064], [-0.024, 4.446, -7.97], [-3.94, 4.345, -7.862], [-12.006, 0.0, -6.003], [-14.007, 1.308, -6.003], [-8.004, 0.0, -6.003], [-10.005, 1.308, -6.003], [-4.002, 0.0, -6.003], [-6.003, 1.308, -6.003], [0.0, 0.0, -6.003], [-2.001, 1.308, -6.003], [-12.006, 4.406, -4.002], [-14.007, 2.857, -4.002], [-8.004, 4.406, -4.002], [-10.005, 2.857, -4.002], [-4.002, 4.406, -4.002], [-6.003, 2.857, -4.002], [0.0, 4.406, -4.002], [-2.001, 2.857, -4.002], [-12.006, 0.0, -2.001], [-14.007, 1.308, -2.001], [-8.004, 0.0, -2.001], [-10.005, 1.308, -2.001], [-4.002, 0.0, -2.001], [-6.003, 1.308, -2.001], [0.0, 0.0, -2.001], [-2.001, 1.308, -2.001], [-12.006, 4.406, 0.0], [-14.007, 2.857, 0.0], [-8.004, 4.406, 0.0], [-10.005, 2.857, 0.0], [-4.002, 4.406, 0.0], [-6.003, 2.857, 0.0], [0.0, 4.406, 0.0], [-2.001, 2.857, 0.0], [-12.006, 0.0, 2.001], [-14.007, 1.308, 2.001], [-8.004, 0.0, 2.001], [-10.005, 1.308, 2.001], [-4.002, 0.0, 2.001], [-6.003, 1.308, 2.001], [0.0, 0.0, 2.001], [-2.001, 1.308, 2.001], [-12.006, 4.406, 4.002], [-14.007, 2.857, 4.002], [-8.004, 4.406, 4.002], [-10.005, 2.857, 4.002], [-4.002, 4.406, 4.002], [-6.003, 2.857, 4.002], [0.0, 4.406, 4.002], [-2.001, 2.857, 4.002], [-12.006, 0.0, 6.003], [-14.007, 1.308, 6.003], [-8.004, 0.0, 6.003], [-10.005, 1.308, 6.003], [-4.002, 0.0, 6.003], [-6.003, 1.308, 6.003], [0.0, 0.0, 6.003], [-2.001, 1.308, 6.003], [-11.955, 4.301, 7.911], [-3.939, 4.362, 8.007], [-7.993, 4.552, 8.033], [-14.103, 2.937, 7.928], [-0.09, 4.493, 8.065], [-9.809, 2.814, 8.026], [-5.976, 2.849, 8.115], [-1.946, 2.71, 8.169], [-12.281, 5.878, 9.545], [-0.566, 0.485, 9.819], [-14.167, 1.366, 9.956], [-3.736, 0.55, 10.129], [-9.022, 1.224, 9.988], [-6.68, 1.62, 10.652], [-7.757, 4.364, 10.852], [-15.944, 3.367, 11.022], [-2.798, 3.562, 11.23], [-11.316, 3.148, 11.208], [-10.811, 5.966, 11.287], [-5.701, 0.361, 12.445], [-13.448, 0.634, 12.716], [-5.06, 3.215, 12.923], [-13.561, 3.531, 12.922], [-1.989, 5.992, 13.081], [-1.96, 3.143, 13.275], [-9.066, 3.54, 13.278], [-8.822, 0.742, 13.359], [-11.476, 3.518, 14.807], [-15.541, 3.388, 14.748], [-5.546, 0.443, 15.435], [-5.489, 3.288, 15.775], [-8.295, 3.384, 16.085], [-2.738, 3.395, 16.033], [-0.666, 0.561, 16.224], [-10.433, 0.598, 16.46], [-13.448, 0.448, 17.526], [-10.96, 3.431, 18.584], [-2.754, 0.844, 18.913], [0.02, 3.541, 18.453], [-8.368, 0.427, 18.865], [-5.467, 3.42, 18.586]]}, "structure_relaxed_in_r2scan": {"lattice_angstrom": [[0.0, 5.714, 0.0], [-16.008, 0.0, 0.0], [0.603, -0.548, 38.346]], "species": ["P", "P", "Ga", "Ga", "P", "Ca", "Ca", "Ca", "Ca", "Ca", "Ca", "P", "P", "Ca", "In", "P", "Ca", "In", "Ca", "Ca", "Ca", "P", "P", "In", "In", "Ca", "P", "P", "P", "Ga", "P", "Ga", "Ga", "Ga", "P", "In", "In", "In", "In", "P", "P", "P", "Ga", "P", "Ga", "P", "Ga", "P", "Ga", "P", "P", "In", "P", "In", "P", "In", "P", "In", "Ga", "P", "Ga", "P", "Ga", "P", "Ga", "P", "P", "In", "P", "In", "P", "In", "P", "In", "Ga", "P", "Ga", "P", "Ga", "P", "Ga", "P", "P", "In", "P", "In", "P", "In", "P", "In", "Ga", "P", "Ga", "P", "Ga", "P", "Ga", "P", "P", "P", "P", "In", "P", "In", "In", "In", "Ga", "Ga", "P", "Ca", "Ga", "Ga", "Ca", "Ca", "P", "Ca", "P", "P", "Ca", "Ca", "P", "Ca", "P", "P", "Ca", "Ca", "Ca", "Ca", "P", "Ca", "Ca", "In", "In", "Ca", "Ca", "Ca", "Ca", "Ca", "Ca"], "cartesian_positions_angstrom": [[-0.566, 1.2, -19.451], [-8.812, 3.867, -19.149], [-3.334, 4.278, -18.44], [-13.871, 4.934, -17.984], [-5.03, 2.904, -17.32], [-14.904, 2.24, -17.545], [-1.076, 5.728, -16.765], [-7.85, 3.244, -16.559], [-11.993, 1.416, -16.644], [-5.053, 0.137, -16.396], [-3.203, 3.172, -15.046], [-10.059, 1.889, -14.754], [-14.42, 1.416, -14.893], [-14.073, 4.327, -14.808], [-7.642, 0.756, -14.499], [-2.76, 0.344, -14.577], [-10.207, 4.692, -14.152], [-6.12, 3.332, -13.791], [-0.545, 0.997, -12.888], [-12.353, 1.711, -12.73], [-4.928, 0.347, -12.672], [-7.812, 4.891, -12.358], [-12.381, 4.583, -12.157], [-15.062, 3.754, -11.789], [-3.921, 3.208, -11.477], [-9.923, 4.043, -10.768], [-10.08, 1.339, -10.218], [-2.045, 1.346, -10.253], [-14.151, 1.602, -10.163], [-7.772, 0.293, -10.212], [-5.711, 1.451, -10.094], [-12.252, 5.856, -10.003], [-15.928, 5.661, -9.989], [-3.881, 5.519, -9.87], [-8.006, 4.467, -8.162], [-1.952, 2.756, -8.089], [-9.997, 2.753, -8.009], [-14.025, 2.903, -7.992], [-5.994, 2.883, -8.007], [-12.0, 4.442, -8.057], [-0.024, 4.438, -7.958], [-3.939, 4.338, -7.866], [-12.006, 0.0, -6.003], [-14.007, 1.308, -6.003], [-8.004, 0.0, -6.003], [-10.005, 1.308, -6.003], [-4.002, 0.0, -6.003], [-6.003, 1.308, -6.003], [0.0, 0.0, -6.003], [-2.001, 1.308, -6.003], [-12.006, 4.406, -4.002], [-14.007, 2.857, -4.002], [-8.004, 4.406, -4.002], [-10.005, 2.857, -4.002], [-4.002, 4.406, -4.002], [-6.003, 2.857, -4.002], [0.0, 4.406, -4.002], [-2.001, 2.857, -4.002], [-12.006, 0.0, -2.001], [-14.007, 1.308, -2.001], [-8.004, 0.0, -2.001], [-10.005, 1.308, -2.001], [-4.002, 0.0, -2.001], [-6.003, 1.308, -2.001], [0.0, 0.0, -2.001], [-2.001, 1.308, -2.001], [-12.006, 4.406, 0.0], [-14.007, 2.857, 0.0], [-8.004, 4.406, 0.0], [-10.005, 2.857, 0.0], [-4.002, 4.406, 0.0], [-6.003, 2.857, 0.0], [0.0, 4.406, 0.0], [-2.001, 2.857, 0.0], [-12.006, 0.0, 2.001], [-14.007, 1.308, 2.001], [-8.004, 0.0, 2.001], [-10.005, 1.308, 2.001], [-4.002, 0.0, 2.001], [-6.003, 1.308, 2.001], [0.0, 0.0, 2.001], [-2.001, 1.308, 2.001], [-12.006, 4.406, 4.002], [-14.007, 2.857, 4.002], [-8.004, 4.406, 4.002], [-10.005, 2.857, 4.002], [-4.002, 4.406, 4.002], [-6.003, 2.857, 4.002], [0.0, 4.406, 4.002], [-2.001, 2.857, 4.002], [-12.006, 0.0, 6.003], [-14.007, 1.308, 6.003], [-8.004, 0.0, 6.003], [-10.005, 1.308, 6.003], [-4.002, 0.0, 6.003], [-6.003, 1.308, 6.003], [0.0, 0.0, 6.003], [-2.001, 1.308, 6.003], [-11.968, 4.316, 7.929], [-3.931, 4.347, 7.985], [-7.986, 4.591, 8.046], [-14.098, 2.923, 7.958], [-0.09, 4.491, 8.069], [-9.805, 2.859, 8.013], [-5.978, 2.856, 8.133], [-1.916, 2.68, 8.183], [-12.326, 5.924, 9.534], [-0.547, 0.52, 9.769], [-14.227, 1.349, 9.998], [-3.716, 0.484, 10.11], [-8.997, 1.232, 9.942], [-6.658, 1.659, 10.683], [-7.752, 4.394, 10.871], [-15.974, 3.395, 11.045], [-2.808, 3.49, 11.275], [-11.288, 3.202, 11.205], [-10.811, 6.013, 11.247], [-5.66, 0.372, 12.442], [-13.431, 0.671, 12.736], [-5.052, 3.236, 12.934], [-13.562, 3.567, 12.885], [-2.049, 6.086, 13.039], [-1.944, 3.245, 13.318], [-9.057, 3.559, 13.271], [-8.892, 0.746, 13.357], [-11.5, 3.527, 14.802], [-15.505, 3.481, 14.769], [-5.552, 0.458, 15.413], [-5.47, 3.299, 15.783], [-8.301, 3.395, 16.065], [-2.714, 3.462, 16.079], [-0.646, 0.646, 16.272], [-10.419, 0.585, 16.417], [-13.408, 0.47, 17.607], [-10.975, 3.442, 18.646], [-2.774, 0.858, 18.946], [0.002, 3.529, 18.497], [-8.306, 0.46, 18.796], [-5.48, 3.392, 18.591]]}}], "notes_on_the_results": {"notes": ["in cells 1 and 2 the two interfaces together are rich in the semiconductor's anions, as the search could choose among a face's endings and add atoms; a real contact with fewer to draw on could have another barrier", "in cells 1 and 2 none of the contact's atoms is clear of the semiconductor's, so the Fermi level is the reacted layer's, which needn't be a metal", "in all of its cells the two crystals have mixed, so the interface isn't abrupt: the barrier there is that of the mixed layer found, and not of the contact's own crystal and face, and the interface energy includes the heat of that reaction, as far as this thin cell and short search let it go", "the search could add or remove atoms at the chemical potentials given, as if from a reservoir, and the interface energy includes what that gained; had the two crystals been their only source, with pure elements left over or the alloy's proportions shifted, the same cells would give −2.81 J/m², or less if those elements reacted in turn", "in cell 1 the thin contact has sheared, changed its structure or lost its order, as most atoms in its middle have left its crystal's sites, and the interface energy includes what that gained"]}, "run_times": ["structure search with the learned potential PET-MAD, 4 runs (70 to 139 atoms): 268 to 461 s each on 16 vCPUs (AMD EPYC, Intel Xeon).", "r²SCAN relaxation in our DFT code, 2 runs (138 to 139 atoms): 178 to 336 s each on 16 vCPUs (AMD EPYC).", "r²SCAN single point in our DFT code (138 atoms): 940 s on 16 vCPUs (Intel Xeon).", "r²SCAN single point in our DFT code (139 atoms): 243 s on 16 vCPUs (AMD EPYC)."]}